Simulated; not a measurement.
{"formula": "Cu3NbS4", "space_group": "P-43m", "property": "band gap", "method": {"name": "HSE06, without phonons or spin–orbit coupling, but for the values that name the coupling", "program": "dft", "known_error": "In our tests on nine compounds of Cu with an early transition metal, HSE06 was usually too wide, by 0.3 eV on average, and in two such oxides of Ag it was within 0.25."}, "notes": ["HSE06's band edges were sought on its k-mesh, at points where the ground state's bands lie at or near their edges, and where its own levels pointed to a narrower gap. So a place that symmetry doesn't fix is usually taken from those bands, and is only rough.", "Coordinates of k are in the reciprocal axes of the conventional cell."], "values": {"band_gap_eV": 2.63, "gap_type": "indirect", "valence_top_at": "R", "conduction_bottom_at": "X", "least_direct_gap_eV": 3.11, "least_direct_gap_at": "near k = (0.5, 0.5, 0.3)", "band_gap_with_spin_orbit_eV": 2.59}, "structure": {"cell": {"a": 5.485}, "sites": [["Cu", "3c", 0, 0.5, 0.5], ["Nb", "1b", 0.5, 0.5, 0.5], ["S", "4e", 0.2568, 0.2568, 0.2568]], "relaxed_in": "r²SCAN", "starting_structure": "a measured one from the Crystallography Open Database"}, "ground_state": {"method": "r²SCAN", "program": "dft", "energy_above_hull_meV_per_atom": 0, "band_gap_eV": 1.83, "magnetic_order": "none"}, "notes_on_the_results": {"notes": ["The gap with spin–orbit coupling is HSE06's, less the 0.04 eV that the coupling takes from the gap in r²SCAN on this structure."]}, "run_times": {"this_property": ["HSE06 single point with band energies (8 atoms, 54 k-points, bands at 5 k-points): 31 s on 16 vCPUs (AMD EPYC).", "r²SCAN+SOC single point with band energies (8 atoms, 54 k-points, with a search for the band edges): 34 s on 16 vCPUs (AMD EPYC).", "Together these used 17 vCPU-minutes.", "Of these, the runs added for a study of the band edges with spin–orbit coupling used 9.1 vCPU-minutes."]}}